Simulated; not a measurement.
{"material": "amorphous SiO₂/largely crystalline HfO₂ with an oxide layer of 75% Y and 25% Ga", "family": "dipole layers between amorphous silica and largely crystalline hafnia", "design": {"dopant": "Ga", "codopant": "Y", "share": 75}, "added_cations_1e14_per_cm2": {"Ga": 1.81, "Y": 5.44}, "method": "Learned potentials made this structure. NEP89 quenched the two films, and PET-MAD relaxed them, and then, with every mass set to 25 u, melted the middle of the stack at 5000 K, held it at 3200 K for 4.5 ps, cooled it to 1400 K in 9 ps and then to 100 K, and relaxed it. r²SCAN at 500 eV (PAW, Γ point, dipole correction) then relaxed it for up to 12 steps, towards 0.12 eV/Å. Atoms tagged 0 stayed where the potentials put them, and those tagged 2 moved as one body. The undoped stacks' and crystalline oxides' values were calculated beforehand in the DFT code, with the same PAW files. A threshold shift is the vacuum step of a blank, which is the same stack with a layer of HfO₂, less this stack's.", "check_against_measurements": "This method missed its check: for six elements, differences between mean shifts were 0.32 V off, where 0.25 was allowed and predicting no change gives 0.44. That supports a large change's direction, and not its size. The other quantities are unchecked. No measured shift was compared for Ga. Measured with Y alone, in other stacks: −0.14 V for 0.1 nm of its oxide, and −0.22 V for 0.7 nm (Zheng et al., IEEE Transactions on Electron Devices, 2022).", "limits": "There is no silicon channel, gate metal or fixed charge, and the layer was put at the interface by hand. The potentials have no explicit long-range electrostatics. PET-MAD's energies favour large dipoles more than r²SCAN's do, so it probably exaggerates differences between layers. The slab's free faces can set its gap. The melt's height is fixed by an assumed volume for each oxide, which the added thickness mostly repeats.", "note": "This is one small glass. Its step scatters from glass to glass by 0.6 to 1.2 V, depending on the layer, so only the mean of many is a prediction. A state's shares are as the DFT code divides it among the atoms, and another division would give other shares.", "zero_of_the_shifts": "The blank only adds HfO₂ to HfO₂, which should shift nothing, yet its vacuum step lies 0.26 ± 0.05 V from that of the stack with no layer, for an unknown cause. So the zero of these shifts is unsure by about that much, and those from the blank were mostly more negative than the measured ones. This layer's mean shift is negative from the blank and positive from the stack with no layer, so the calculation doesn't show which way it moves a threshold.", "threshold_shift_of_all_cells_V": {"mean": -0.229, "standard_error": 0.067, "cells": 128, "mean_from_the_stack_with_no_layer": 0.036}, "r2SCAN": {"vacuum_step_hafnia_less_silica_eV": -1.538, "slab_gap_eV": 4.339, "highest_filled_state_shares": {"O": 0.94, "Si": 0.01, "Hf": 0.03, "Y": 0.01, "Ga": 0.0}, "lowest_empty_state_shares": {"O": 0.51, "Si": 0.02, "Hf": 0.25, "Y": 0.08, "Ga": 0.15}, "threshold_shift_V": 0.272, "largest_force_left_eV_per_angstrom": 0.391, "dopants": {"Ga": {"effective_coordination_number": 3.98, "oxygen_bond_angstrom": 1.862, "share_of_its_oxygens_on_Si": 0.25, "share_of_its_oxygens_on_Hf": 0.62}, "Y": {"effective_coordination_number": 5.33, "oxygen_bond_angstrom": 2.261, "share_of_its_oxygens_on_Si": 0.32, "share_of_its_oxygens_on_Hf": 0.72}}, "Si_O_Si_bridges": 42, "oxygens_on_one_Si": 12, "O_O_bonds": 0}, "structure_from_the_learned_potentials": {"cell_angstrom": [10.5, 10.5, 29.0], "elements": "O O Si O O O O O O Si Si O Si Si Si O O O Si O O O Si O O O Si Si O O Si O O O Si O Si O O Si O O O O O Si O Si O Si Si O O Si Si Si O O O O O Si O O O O Si Si O O O O Hf O O Hf Hf O O Hf O O O Hf O O O O O O O O O Hf O O O Hf Hf O O Hf O Hf O O Hf O Hf O Hf O O O Hf O Hf Hf O O O O O Hf Hf O Hf Hf Hf Hf O O O O O O Hf O O O O Hf O O Y Y O O Y O O O O O O O Ga O Y O Ga Y Y O", "tags": "01111011100000101111101111100001011011100010001001100011011011101101010121122121111122211211222211222111122221212111122222112112111111221122222211111111111111111111", "positions_angstrom": [[4.499, 5.243, 8.001], [2.379, 3.019, 9.154], [6.008, 9.272, 12.982], [6.075, 2.797, 12.032], [6.422, 0.157, 12.219], [5.368, 9.921, 7.831], [7.052, 5.944, 13.494], [9.426, 0.373, 9.498], [10.499, 6.318, 10.121], [0.792, 3.009, 8.652], [7.914, 2.068, 6.378], [8.447, 5.785, 8.511], [2.76, 0.124, 5.637], [0.438, 2.083, 5.867], [8.963, 6.689, 9.732], [2.792, 8.955, 5.224], [0.91, 9.257, 9.543], [8.963, 8.228, 9.198], [1.351, 6.284, 11.021], [7.992, 6.476, 11.014], [6.036, 10.478, 16.163], [0.823, 3.657, 5.482], [2.209, 9.149, 10.504], [6.059, 1.156, 9.832], [9.604, 9.216, 11.526], [4.335, 3.938, 13.285], [4.956, 3.985, 11.755], [3.788, 9.513, 8.025], [1.086, 4.467, 7.933], [6.609, 2.054, 5.372], [2.963, 7.455, 6.055], [2.265, 10.256, 11.656], [4.731, 3.863, 5.747], [8.18, 2.393, 14.446], [3.369, 4.378, 9.256], [4.02, 1.155, 5.219], [1.447, 0.836, 12.511], [0.115, 7.773, 17.072], [2.114, 7.7, 11.216], [8.201, 5.135, 7.054], [9.337, 1.757, 5.624], [6.716, 5.608, 6.485], [5.593, 5.444, 11.494], [8.079, 3.522, 7.082], [2.84, 0.066, 7.256], [6.01, 0.874, 8.247], [4.379, 3.656, 10.308], [5.057, 2.26, 5.905], [9.622, 5.495, 6.284], [9.603, 1.61, 10.514], [6.661, 1.454, 11.293], [3.342, 8.028, 7.532], [1.396, 0.926, 5.177], [5.08, 5.308, 6.472], [1.516, 7.562, 16.287], [0.081, 6.186, 13.976], [7.493, 1.018, 7.568], [4.618, 9.462, 13.772], [0.196, 1.405, 11.654], [1.676, 6.366, 6.071], [2.483, 5.415, 10.194], [6.708, 6.497, 12.001], [10.088, 2.927, 9.684], [4.261, 6.503, 5.674], [3.524, 9.455, 9.618], [9.502, 7.397, 14.093], [0.707, 5.04, 6.421], [9.838, 9.366, 9.956], [0.707, 1.94, 7.449], [3.278, 4.323, 15.949], [5.08, 1.998, 7.518], [8.208, 1.87, 11.242], [9.219, 4.724, 22.284], [5.876, 7.71, 19.344], [9.218, 10.495, 15.629], [3.967, 2.137, 23.39], [7.467, 2.138, 23.392], [9.213, 7.428, 19.528], [5.716, 6.086, 23.764], [0.473, 6.233, 19.707], [9.546, 2.181, 19.702], [7.625, 5.142, 18.02], [9.241, 10.116, 20.135], [9.343, 8.888, 18.169], [0.463, 8.86, 22.008], [9.22, 3.281, 23.814], [3.967, 8.859, 22.005], [7.782, 0.017, 18.042], [3.218, 1.149, 15.515], [3.971, 6.138, 21.806], [5.884, 5.404, 15.898], [1.96, 1.892, 18.72], [7.462, 8.858, 22.006], [9.212, 9.972, 22.291], [7.465, 6.139, 21.806], [9.213, 0.838, 23.764], [9.196, 2.634, 16.819], [9.126, 3.777, 18.516], [5.715, 9.976, 22.294], [7.472, 3.609, 21.998], [2.216, 3.279, 23.807], [0.579, 0.801, 19.679], [5.81, 0.05, 19.883], [7.688, 1.214, 16.152], [7.683, 8.103, 17.304], [0.468, 6.14, 21.804], [5.72, 4.726, 22.283], [5.716, 0.841, 23.77], [0.464, 7.383, 23.394], [0.252, 10.342, 17.981], [3.966, 7.384, 23.394], [4.103, 10.056, 17.923], [9.211, 8.527, 23.818], [5.928, 4.958, 20.149], [7.722, 1.059, 19.779], [2.276, 10.319, 20.232], [7.353, 6.294, 19.701], [0.466, 2.136, 23.388], [2.215, 6.084, 23.76], [3.97, 3.608, 21.996], [2.216, 0.837, 23.761], [0.463, 0.889, 21.805], [0.347, 4.783, 18.174], [5.861, 3.914, 17.902], [7.462, 7.383, 23.395], [9.114, 4.962, 20.216], [2.895, 2.882, 14.591], [2.215, 9.971, 22.289], [6.031, 9.233, 17.974], [3.844, 0.873, 19.416], [4.367, 5.296, 18.136], [4.429, 2.639, 18.655], [5.076, 7.982, 16.362], [0.985, 2.647, 15.251], [3.973, 0.889, 21.807], [2.215, 8.526, 23.817], [4.136, 9.803, 15.661], [1.776, 7.614, 19.656], [7.463, 0.889, 21.808], [0.468, 3.609, 21.994], [5.712, 8.53, 23.823], [2.219, 4.723, 22.283], [9.216, 6.086, 23.762], [5.718, 3.283, 23.809], [6.463, 3.895, 14.348], [2.486, 3.946, 18.114], [9.734, 4.905, 14.523], [7.195, 8.969, 14.05], [7.222, 7.178, 15.374], [0.822, 5.844, 12.524], [2.632, 6.78, 17.164], [1.31, 6.62, 14.966], [2.211, 4.997, 20.103], [0.791, 0.097, 13.802], [2.392, 2.078, 12.848], [7.223, 2.696, 18.822], [9.747, 3.205, 15.09], [2.171, 9.027, 15.863], [0.922, 0.491, 15.989], [6.03, 7.984, 11.983], [4.186, 6.04, 16.403], [9.346, 9.475, 13.582], [3.738, 6.771, 19.672], [6.244, 2.786, 16.237]]}, "structure_after_r2SCAN": {"cell_angstrom": [10.5, 10.5, 29.0], "elements": "O O Si O O O O O O Si Si O Si Si Si O O O Si O O O Si O O O Si Si O O Si O O O Si O Si O O Si O O O O O Si O Si O Si Si O O Si Si Si O O O O O Si O O O O Si Si O O O O Hf O O Hf Hf O O Hf O O O Hf O O O O O O O O O Hf O O O Hf Hf O O Hf O Hf O O Hf O Hf O Hf O O O Hf O Hf Hf O O O O O Hf Hf O Hf Hf Hf Hf O O O O O O Hf O O O O Hf O O Y Y O O Y O O O O O O O Ga O Y O Ga Y Y O", "tags": "01111011100000101111101111100001011011100010001001100011011011101101010121122121111122211211222211222111122221212111122222112112111111221122222211111111111111111111", "positions_angstrom": [[4.499, 5.243, 8.001], [2.41, 3.097, 9.194], [6.376, 9.109, 13.083], [5.839, 2.393, 12.079], [6.865, -0.097, 12.155], [5.368, 9.921, 7.831], [7.643, 5.977, 13.581], [9.484, 0.448, 9.496], [10.658, 6.394, 9.96], [0.792, 3.009, 8.652], [7.914, 2.068, 6.378], [8.447, 5.785, 8.511], [2.76, 0.124, 5.637], [0.438, 2.083, 5.867], [9.106, 6.752, 9.626], [2.792, 8.955, 5.224], [0.996, 9.336, 9.36], [9.071, 8.283, 9.061], [1.478, 6.414, 10.904], [8.283, 6.624, 11.003], [6.6, 10.889, 15.969], [0.823, 3.657, 5.482], [2.227, 9.288, 10.419], [6.056, 1.007, 9.842], [9.797, 9.226, 11.406], [4.532, 4.179, 13.177], [5.224, 3.877, 11.726], [3.788, 9.513, 8.025], [1.086, 4.467, 7.933], [6.609, 2.054, 5.372], [2.963, 7.455, 6.055], [2.282, 10.582, 11.364], [4.731, 3.863, 5.747], [8.457, 2.965, 14.435], [3.445, 4.44, 9.245], [4.02, 1.155, 5.219], [1.572, 1.069, 12.397], [0.586, 8.177, 16.726], [2.11, 7.88, 11.204], [8.201, 5.135, 7.054], [9.337, 1.757, 5.624], [6.716, 5.608, 6.485], [6.359, 5.032, 11.632], [8.079, 3.522, 7.082], [2.84, 0.066, 7.256], [6.01, 0.874, 8.247], [4.533, 3.852, 10.295], [5.057, 2.26, 5.905], [9.622, 5.495, 6.284], [9.585, 1.672, 10.538], [6.692, 1.269, 11.29], [3.342, 8.028, 7.532], [1.396, 0.926, 5.177], [5.08, 5.308, 6.472], [2.044, 7.932, 16.02], [0.564, 6.59, 13.836], [7.493, 1.018, 7.568], [5.043, 9.532, 13.874], [0.058, 1.439, 11.813], [1.676, 6.366, 6.071], [2.626, 5.575, 10.112], [7.14, 6.386, 12.1], [10.137, 2.972, 9.734], [4.261, 6.503, 5.674], [3.605, 9.442, 9.61], [10.002, 7.8, 13.887], [0.707, 5.04, 6.421], [9.939, 9.42, 9.84], [0.707, 1.94, 7.449], [3.995, 4.399, 15.842], [5.08, 1.998, 7.518], [8.144, 1.962, 11.163], [9.976, 5.225, 22.218], [6.633, 8.215, 19.336], [9.628, 10.952, 15.442], [4.725, 2.638, 23.323], [8.225, 2.639, 23.325], [9.963, 7.89, 19.355], [6.474, 6.587, 23.698], [1.236, 6.656, 19.627], [10.284, 2.599, 19.589], [8.341, 5.648, 17.946], [9.945, 10.561, 20.05], [9.956, 9.325, 17.979], [1.221, 9.361, 21.942], [9.977, 3.782, 23.747], [4.724, 9.36, 21.938], [8.385, 0.495, 17.941], [3.604, 1.475, 15.277], [4.728, 6.639, 21.739], [6.441, 5.952, 15.917], [2.662, 2.347, 18.684], [8.219, 9.359, 21.94], [9.969, 10.473, 22.225], [8.222, 6.64, 21.739], [9.97, 1.339, 23.697], [9.679, 3.092, 16.78], [9.814, 4.214, 18.475], [6.472, 10.477, 22.228], [8.229, 4.11, 21.931], [2.974, 3.78, 23.741], [1.294, 1.196, 19.561], [6.518, 0.512, 19.894], [8.152, 1.669, 16.086], [8.27, 8.55, 17.16], [1.225, 6.641, 21.738], [6.477, 5.227, 22.216], [6.473, 1.342, 23.704], [1.221, 7.884, 23.328], [0.878, 10.769, 17.836], [4.723, 7.885, 23.328], [4.83, 10.737, 17.86], [9.969, 9.028, 23.752], [6.649, 5.497, 20.065], [8.425, 1.498, 19.708], [3.003, 10.764, 20.17], [8.133, 6.816, 19.63], [1.223, 2.637, 23.321], [2.972, 6.585, 23.694], [4.727, 4.109, 21.929], [2.973, 1.338, 23.694], [1.221, 1.39, 21.738], [1.044, 5.188, 18.136], [6.515, 4.44, 18.076], [8.219, 7.884, 23.329], [9.846, 5.457, 20.152], [3.158, 3.206, 14.428], [2.972, 10.472, 22.222], [6.649, 9.674, 17.907], [4.554, 1.407, 19.434], [4.959, 5.818, 18.095], [5.084, 3.233, 18.844], [5.394, 8.5, 16.685], [1.28, 3.014, 15.089], [4.73, 1.39, 21.74], [2.972, 9.028, 23.75], [4.639, 10.232, 15.68], [2.514, 8.05, 19.401], [8.22, 1.39, 21.741], [1.225, 4.11, 21.927], [6.47, 9.031, 23.756], [2.976, 5.224, 22.216], [9.973, 6.587, 23.696], [6.475, 3.784, 23.742], [6.491, 4.282, 14.551], [3.168, 4.386, 17.991], [10.249, 5.505, 14.803], [7.623, 8.876, 14.09], [8.312, 7.191, 15.359], [1.01, 5.904, 12.408], [3.042, 6.929, 16.815], [1.904, 7.172, 14.564], [2.94, 5.486, 20.058], [1.158, 0.176, 13.687], [2.451, 2.364, 12.69], [7.914, 3.24, 18.981], [10.07, 3.691, 15.036], [2.734, 9.412, 15.844], [1.344, 0.796, 15.755], [6.2, 7.737, 12.196], [4.829, 6.669, 16.436], [9.557, 9.862, 13.385], [4.483, 7.266, 19.661], [6.784, 3.238, 16.464]]}, "run_times": ["melt and quench of 2 cells with the learned potential PET-MAD, 64 runs (164 atoms): 2,831 to 5,038 s each on 4 vCPUs (AMD EPYC, Intel Xeon).", "r²SCAN relaxation, 128 runs (164 atoms): 103 to 878 s each on 16 vCPUs (AMD EPYC, Intel Xeon).", "HSE06 single point, 4 runs (164 atoms): 434 to 702 s each on 16 vCPUs (AMD EPYC, Intel Xeon)."]}